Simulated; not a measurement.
{"formula": "BaBr2", "space_group": "Pnma", "property": "relaxed structure and ground state", "method": {"name": "SCAN", "program": "VASP 6.6.1", "in_general": "The crystal is relaxed with density functional theory in VASP, a plane-wave PAW code, using SCAN, a meta-GGA functional, with spin. DFT starts from a learned potential's guess (PET-MAD or PET-OMat) where that lies near the starting structure, and from the starting structure too where the guess goes far. A few collinear magnetic orders are tried wherever a moment survives, and the relaxation keeps the starting symmetry unless such an order lowers it. All this is at 0 K, for perfectly ordered crystals, without zero-point energy, spin–orbit coupling, a Hubbard U or long-range dispersion forces. VASP gives the energies, forces and stresses, and our own optimiser moves the atoms and the cell, with the stress corrected for the finite cutoff."}, "values": {"volume_Å3_per_atom": 34.27, "density_g_per_cm3": 4.8, "formation_energy_eV_per_atom": -2.525, "band_gap_eV": 4.79, "least_direct_gap_eV": 4.79, "magnetic_order": "none"}, "structure": {"cell": {"a": 8.291, "b": 4.977, "c": 9.966}, "sites": [["Ba", "4c", 0.2477, 0.25, 0.1176], ["Br", "4c", 0.027, 0.25, 0.8311], ["Br", "4c", 0.1431, 0.25, 0.4297]], "relaxed_in": "SCAN", "starting_structure": "a measured one from the Crystallography Open Database", "before_relaxation": {"space_group": "Pnma", "cell": {"a": 8.276, "b": 4.956, "c": 9.919}, "sites": [["Ba", "4c", 0.2447, 0.25, 0.1149], ["Br", "4c", 0.0284, 0.25, 0.8401], ["Br", "4c", 0.1422, 0.25, 0.4272]]}}, "measured": ["Measured at an unlisted temperature: a = 8.276 Å, b = 4.956 Å and c = 9.919 Å (Brackett et al., Journal of Physical Chemistry 67, 2132, 1963; COD 1527183). The relaxed volume is 1.1% larger. In the measured cell, the relaxed fractional coordinates put every atom within 0.09 Å of its measured place."], "notes_on_the_results": {"notes": ["Relaxed BaBr₂: space group Pnma, 12 atoms in the primitive cell, 34.27 Å³ per atom, 4.80 g/cm³", "Neighbours: Ba has 9 Br at 3.23 to 3.77 Å. Br1 has 5 Ba (1 at 3.39, 2 at 3.41 and 2 at 3.77 Å). Br2 has 4 Ba (1 at 3.23, 2 at 3.24 and 1 at 3.31 Å).", "Formation energy: −2.525 eV per atom, from bcc Ba (space group Im-3m) and solid Br₂ (space group Cmce).", "Magnetism: no moments survive from a start with parallel spins.", "Band gap (SCAN): 4.79 eV, direct, at Γ."]}, "run_times": {"this_calculation": ["VASP, SCAN single point, 2 runs (12 atoms): 4.4 min (12 k-points, spin-polarised, light settings) and 6.6 min (54 k-points) on 4 vCPUs.", "The learned potential PET-OMat, finite-difference Hessian to precondition DFT's relaxation (12 atoms): 10 s on 4 vCPUs (AMD EPYC).", "VASP, SCAN relaxation (12 atoms, 12 k-points, 3 steps): 7.6 min on 4 vCPUs (AMD EPYC).", "VASP, SCAN single point with band energies (12 atoms, 24 k-points, bands at 68 k-points): 20 min on 4 vCPUs (AMD EPYC).", "Together these used 2.6 vCPU-hours."]}}